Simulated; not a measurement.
{"formula": "Sr2Pd4GaSn3", "space_group": "P-4m2", "property": "optical response and colour of a metal", "method": {"name": "r²SCAN", "program": "dft", "known_error": "In our tests on 21 metals, its reflectance near 633 nm missed the measured one by 4 percentage points in the median, but by 19 to 28 in copper, TiN and AuAl₂, and in an earlier test by 38 in VN."}, "notes": ["The spectrum is that of independent particles, without local fields or spin–orbit coupling. The free electrons' damping isn't calculated, but taken as 0.1 eV. The transitions between bands are smeared by 0.1 eV, and their lifetimes, which would smooth peaks and dips, are left out.", "A reflectance is a flat surface's at normal incidence, and the colour is that of its mirror reflection in daylight. They and ε are means over polarisations. The film is free-standing and has that mean ε, and the sunlight is AM1.5G. The sphere is far smaller than the wavelength, and a value for a range is a mean over photon energy.", "The lowest plasmon is taken as the first energy at which ε₁ rises through zero with an ε₂ under 2, or under 5 if that zero is sharp. The strongest peak of energy loss can lie far higher. Over 8 eV ε₁ often grazes zero, so the plasmon can be many eV wide, and another zero could have counted. Its energy hasn't been tested against measurement."], "values": {"unscreened_plasma_energy_of_free_electrons_eV": 4.9, "least_unscreened_plasma_energy_over_polarisations_eV": 3.86, "polarisation_of_plasmon_and_onset": "across c", "lowest_plasmon_eV": 12.07, "interband_onset_eV": null, "reflectance_percent": {"450 nm": 47, "550 nm": 69, "633 nm": 74, "650 nm": 75}, "permittivity_at_633_nm": {"ε1": -12, "ε2": 9.0}, "interband_ε2": {"0.5 eV": 75, "0.75 eV": 50, "1 eV": 31, "1.25 eV": 21, "1.5 eV": 18, "2 eV": 8.2, "3 eV": 4.8, "5 eV": 6.3}, "plasmonic_quality_−ε1/ε2_at_633_nm": 1.4, "colour_CIELAB": {"L*": 86, "a*": -3, "b*": 19, "C*": 19}, "sunlight_absorbed_by_an_opaque_piece_percent": 30, "daylight_through_a_10_nm_film_percent": 46, "width_of_hyperbolic_range_eV": 0.0, "absorption_of_a_small_sphere_in_water_um2_per_um3": {"400 to 700 nm": 39, "700 to 1350 nm": 4.3}, "mean_interband_ε2_from_800_to_2500_nm": 36}, "structure": {"cell": {"a": 4.594, "c": 10.672}, "sites": [["Sr", "2g", 0, 0.5, 0.2504], ["Pd", "1a", 0, 0, 0], ["Pd", "1b", 0.5, 0.5, 0], ["Pd", "2g", 0, 0.5, 0.623], ["Ga", "1c", 0.5, 0.5, 0.5], ["Sn", "1d", 0, 0, 0.5], ["Sn", "2g", 0, 0.5, 0.8739]], "relaxed_in": "r²SCAN", "starting_structure": "a calculated one from the Alexandria database"}, "ground_state": {"method": "r²SCAN", "program": "dft", "energy_above_hull_meV_per_atom": 26, "magnetic_order": "none"}, "notes_on_the_results": {"notes": ["The free electrons' plasma energy is 4.90 eV (5.3 across c and 3.9 along c). The plasmon is given for light polarised across c, where the crystal conducts best. That polarisation's ε₁ first rises through zero at 3.76 eV, but with an ε₂ of 4.6 that is too damped to count as a plasmon. With such a loss a zero counts only if its width is under a fifth of its energy, and this one's width is 2.32 eV. The lowest zero that is sharp, or has little loss, is the plasmon at 12.07 eV.", "Up to 8 eV, the mean ε₂ of the transitions between bands has a local peak of 6.6 at 4.7 eV. For light polarised across c, the ε₂ of the transitions between bands is already over 1 at 0.3 eV, the lowest energy that is looked at, so no onset is given. A clear window, in which it stays under 1 just above the plasmon, is looked for only where the plasmon lies under 5 eV.", "Between 0.5 and 5 eV, a small sphere of it in water absorbs with its most prominent peak at 2.71 eV, where its cross-section for each volume is 72 μm² per μm³ and ε is −3.2 + 3.0i for the polarisation that absorbs most. The sphere's plasmon needs ε₁ near −3.5 and a small ε₂.", "From 3.21 eV to 3.76 eV, ε₁ is negative for one polarisation and positive for another, and that is the widest of several such stretches. But to count as hyperbolic it has to be larger in size than ε₂ in both, and no such range is 0.05 eV wide. Within that stretch it comes nearest at 3.36 eV, where ε is −0.57 + 5.1i across c and 0.42 + 3.9i along c."]}, "run_times": {"this_property": ["r²SCAN single point with independent-particle optics (10 atoms, 256 k-points, 128-point k-mesh for the optics, 172 bands, k·p interpolation between the k-points): 2.6 min on 4 vCPUs (AMD EPYC)."]}}